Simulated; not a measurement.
{"formula": "Y6SnTe2Se3", "space_group": "C2/m", "property": "band gap", "method": {"name": "HSE06, without phonons or spin–orbit coupling, but for the values that name the coupling", "program": "dft", "known_error": "In our tests HSE06 closed several narrow gaps, of up to 0.3 eV, and an optical one of 0.75 eV. A zero can also be false where the real crystal has a lower symmetry."}, "notes": ["The calculation keeps the crystal's symmetry, so it could miss a gap that needs orbitals or charges to order, or atoms to pair."], "values": {"band_gap_eV": 0.0, "band_gap_with_spin_orbit_eV": 0.0}, "structure": {"cell": {"a": 7.294, "b": 12.608, "c": 7.315, "beta": 109.33}, "sites": [["Y", "4i", 0.2304, 0, 0.7275], ["Y", "8j", 0.2499, 0.3388, 0.7298], ["Sn", "2a", 0, 0, 0], ["Te", "4g", 0, 0.334, 0], ["Se", "2d", 0, 0.5, 0.5], ["Se", "4h", 0, 0.1711, 0.5]], "relaxed_in": "r²SCAN+rVV10", "starting_structure": "a calculated one from the Alexandria database"}, "ground_state": {"method": "r²SCAN+rVV10", "program": "dft", "energy_above_hull_meV_per_atom": 25, "band_gap_eV": 0.0, "band_gap_with_spin_orbit_eV": 0.0, "magnetic_order": "none"}, "notes_on_the_results": {"notes": ["When HSE06 is made self-consistent with spin–orbit coupling, there is still no gap."]}, "run_times": {"this_property": ["HSE06 single point with band energies (12 atoms, 60 k-points, bands at 13 k-points): 37 s on 16 vCPUs (AMD EPYC).", "r²SCAN+SOC single point with band energies (12 atoms, 100 k-points, with a search for the band edges over many further k-points): 68 s on 16 vCPUs (AMD EPYC).", "HSE06+SOC single point with band energies (12 atoms, 60 k-points, bands at 4 k-points): 4.4 min on 32 vCPUs (AMD EPYC).", "r²SCAN single point (12 atoms, 32 k-points): 12 s on 4 vCPUs (AMD EPYC).", "r²SCAN single point (12 atoms, 288 k-points): 14 s on 16 vCPUs (AMD EPYC).", "r²SCAN single point with band energies (12 atoms, 160 k-points, bands at 241 k-points): 19 s on 16 vCPUs (AMD EPYC).", "Together these used 3.0 vCPU-hours."]}}